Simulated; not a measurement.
{"film": "Ni", "face": "Ni(111)", "precursor": "Ni(iPr-dad)2", "co_reactants": ["H2"], "abbreviations": {"iPr-dad": "1,4-diisopropyl-1,4-diazabutadiene, C8H16N2"}, "about": "A calculated cycle of thermal atomic layer deposition (ALD), in growth on one face of the film itself, so it says nothing of nucleation on another material. Its values are calculated, and use a measurement only where they say so. The precursor and the process may never have been tried, and volatility wasn't calculated. * marks an adsorbed species, (g) a gas and (s) a solid. Formulas show which atoms are joined, and no multiple bonds.", "caveat": "In rev-vdW-DF2's tests of this slab with Cl, CO and an adatom, a finer k-mesh than the energies' moved an energy of adsorption by up to 0.01 eV (0.8%), a wider cell (where the site was the same) by 0.007 eV (0.4%), and more held layers by 0.01 eV (0.6%), where the percentages are of those energies' mean size. r²SCAN+rVV10 makes the clean slab a stronger magnet than rev-vdW-DF2 does (0.81 μB an atom against 0.65), and can stand apart on it: counted from CH₄ and H₂, it puts a C atom 0.48 eV higher, against at most 0.13 on the pure metals without spin.", "series": ["Thermal ALD on Ni(111) with H2, in which the metal's precursor changes", "Thermal ALD on Ni(111) from Ni(iPr-dad)2, in which the co-reactant changes", "Thermal ALD from Ni(iPr-dad)2 and H2, in which the film or its face changes"], "conditions": "Ni(iPr-dad)2 at 10 Pa for 2 s, then H2 at 100 Pa for 10 s, each followed by 5 s in vacuum.", "method": {"slab": "The slab was cut from the crystal at rev-vdW-DF2's lattice (a = 3.497 Å), and is 6.1 Å thick, with its lowest 50% of atoms held. It's a magnet in rev-vdW-DF2, with up to 0.7 μB on an atom, and the learned potentials that proposed its structures take no spin.", "dft": "Plane-wave PAW DFT in our DFT code. Each adsorbed fragment and each step was calculated alone on a slab about 11 to 14 Å wide. Learned potentials proposed poses and paths, and rev-vdW-DF2 gave the structures and the adsorbates' harmonic vibrations. r²SCAN+rVV10, optB88-vdW and RPBE are single points on those. optB88-vdW is close kin to rev-vdW-DF2, so their agreement shows little. RPBE has no dispersion, and can leave a molecule unbound on those structures, which acts as a false barrier to its landing, so its kinetics means little for bulky precursors.", "network": "The steps were listed by rule: the loss of each ligand, the scissions of small fragments, chosen transfers of H and of ligands, and the ways to volatile products. A step outside that list may be faster. A metal complex or silane that any of our cycles doses is taken only in the pose in which it lands, even where a step makes it on the face. Some have a form that is lower by 0.2 to about 2 eV, so such a step can be far too slow. A larger ligand breaks down only by the one or two routes that a rough search with the learned potential PET-MAD found easiest, and takes H in one order. That choice matters: for one Ru precursor, adding other cycles' carbon fragments cut the growth 7 to 600 times, and the precursor's own deposition thousands of times.", "rates": "Harmonic transition-state theory, on the adsorbates' own modes less a saddle's lowest, with those under 50 cm⁻¹ raised to that, and ideal gases with their full entropy. There's no tunnelling, and equivalent paths count once. Diffusion and a molecule's landing in its adsorbed state are assumed to have no barrier. An atom joins or leaves a solid, with no barrier, as a bare adatom. On a flat face a lone one usually lies well above the solid, so the last ligand may leave more easily at a real step or island. A metal atom can also do so with one of the face's O, as at a kink, and in a further run with one halogen. Either can give etching, which may or may not be real. Where DFT's layers of a compound film's own elements, or of Al or Zn, gather into islands, atoms also pass straight between those and the solids, which can speed etching as well as growth, though a step's values are a lone adatom's. Other atoms first have to leave theirs.", "simulation": "Our own mean-field rate equations, with 15 sites a nm² and nothing fitted to measurements, ran from the clean face for up to 100 cycles. Residues can go on building up for thousands, so even a growth that isn't marked as still changing may later fall, or stop. By-products never return, one with a metal, Si or B but no C or H leaves no faster than its vapour pressure in that functional allows (where it isn't also a reactant, and the calculated solids and 100 Pa of O2 can make it up; RPBE's is often many powers of ten above the others', and can give false etching), and the face keeps its structure. In a cycle, residues stay on top and block the face, and a solid that their chemical potentials favour is only noted. The precursor was also run by itself, on the steps that all its cycles on this face share, and once more with its metal's carbides, nitrides, oxides and phosphides free to grow and one atomic layer of the film within reach. Any carbon of its own can also become graphite, with no barrier, in a third such run, and in no other. In those three its own O, and its N except on a nitride, are crowded as its other fragments are. No other solid has a surface of its own, so the model can miss the growth of an oxide that ends a real window. The cycles ended sooner only where they repeated exactly, or were very slow to integrate. Any others are marked as still changing if their deposit varied by over 5% plus 0.005 atoms a nm² in the last 30, unless they swing. A swing's mean can depend on the time steps. Bare foreign adatoms that are under 1e-20 a site name no solid, unless the face also holds islands of them, or bare carbon chains.", "crowding": "A fragment's binding weakens as in DFT's layers of it, or of one with the same two or more atoms other than H, and steeply beyond the densest, which a small cell can make too sharp for a large ligand. Any other, and NH3, is raised by the layer's spreading pressure times its van der Waals footprint, and if it's volatile by at most its binding. Any attraction in DFT's layers is left out, unless single atoms gather into islands. A gas with a calculated vapour pressure counts as volatile above 1e-4 Pa, a sharp switch that can itself start or stop the growth. Only this cycle's own layers lend their curves, so another cycle on this face may crowd the same fragment differently. A molecule that may lie on top of the layer takes almost no room, so one that evaporates slowly can pile up past a layer. A metal complex's saddle is raised as its reactants are, and any other by the mean of its two sides. There are no hydrogen bonds between unlike species, so NH3 and H2O are hindered too much. In 5678 of our rev-vdW-DF2 calculations of a fragment or a saddle in a layer of another, made after this rule was chosen, the mean rise was 0.52 eV, and 0.80 eV by this rule, whose mean error was 0.50 eV (77% of the rises' mean size). 40% of those layers were of O, CO, Cl or F, and 75% on pure metals. A full layer can jam, since a step's products need their whole size in it, which can give a false lack of growth. Growth can be very sensitive to those sizes: making one residue 7% smaller cut one cycle's a hundredfold, and giving fragments that differ only in H their own sizes, in place of one, moved some onsets by over 200 K, in several functionals alike. The model also assumes that H crowds only H, that bare metal atoms crowd only each other, that a co-reactant's own O, N, halogen, Si, B, Al or Zn species crowd only each other (but for O beside a halide or oxide precursor), and that all the rest crowd each other. In DFT's layers those groups do crowd each other. The assumption stands in for a real layer's defects and for reactions on top of it, so the groups' amounts can add up to more than a real face holds. One further run has a single group. Where a layer was calculated in two cells, and its lone fragment binds more strongly in the wider one than in the narrower, that gain is left out, as is any smaller repulsion."}, "checks_against_measurements": ["This model missed our pass mark against published processes (70% of each outcome right, and temperatures within 50 K, better than guessing their median and 75% in order). So did an earlier version, whose cases guided its changes. It ran at its own doses, on flat faces, and is fitted to no case, but wasn't built blind to any. Growth counted, self-limited or not, at any temperature that the paper tried, unless one foreign solid stayed favoured. The figures are rev-vdW-DF2's. Its new cases are too few for a pass. Of 6 processes that grew the metal, it grew it in 3, but all of those are just old cases with one more dose. In 6 that grew an oxide or a nitride, it grew no metal, but nothing else either. For 7 precursors, its temperatures of decomposition were a mean 219 K from the published ones (42% of the absolute temperature; +162 K with its sign), or 120 K (23%; +40 K) if their carbon can become graphite, against 85 K for guessing their median. Many of the published ones are only upper bounds, and one is disputed. On the old cases, which are no test of the changes, it grew the metal in 19 of the 24 that did (RPBE in 4, and rev-vdW-DF2 in 2 if every adsorbate crowds every other), and wrongly in 3 of the 11 that didn't. It was off by 78 K (16%; +58 K) in 18 lowest reported temperatures of growth, against 47 K for guessing, and by 267 K (50%; +255 K) in 8 of decomposition, or 126 K (24%; +37 K) with graphite, against 86 K. Temperatures outside 50 to 650 °C count as those ends, and without graphite 9 of the 15 precursors didn't decompose below 650 °C. Most of the processes that grew the metal burn the ligands of Ru, Rh or Ir, and none confirms the model's growth from a chloride, or of a silicide or an aluminide.", "The model also missed our pass mark on published processes for Co, Cu, Ni, Pt, W and four nitrides, with no silicide or aluminide among them. They were listed beforehand, but the model was then changed after runs on closely related cycles, and a few weren't calculated. In rev-vdW-DF2 it grew the metal in 13 of 15 that did (7 if every adsorbate crowds every other, and 4 in RPBE), though two of those were only a Cu precursor's own decomposition. The count stayed at 13 until more of nitrogen's steps were added, which made it 14, but that came after these results had been seen, so the gain is no test. It grew the metal in just 2 of 12 more that had been set aside as poorer tests. It grew a conducting nitride in 2 of 10 that did, and only from 450 °C. Of 28 that gave an oxide, another nitride or nothing, it wrongly grew the conductor in 11 (4 with that crowding), and nothing in 14. With O₂ or O₃ as the only co-reactant, all 12 processes of Co, Cu, Ni and W really gave oxides, but it gave the metal in 7. It was off by a mean 122 K (23% of the absolute temperature; +89 K with its sign) in 11 lowest reported temperatures of growth, most of all on the nitrides, against 79 K for guessing their median. In 11 temperatures of decomposition, many only bounds and none on Cu or Ni, it was off by 264 K (51%; +264 K), or 135 K (26%; +84 K) with graphite, against 66 K. Those figures count as 650 °C the 2 that didn't grow below that, and the 7 that didn't decompose (1 with graphite).", "Against the tabulated enthalpies of 26 whole reactions of 12 precursors (halides, carbonyls and RuO₄), for each molecule of precursor, the mean absolute error was 1.57 eV (47% of the mean size) in rev-vdW-DF2, 1.59 (47%) in r²SCAN+rVV10, 1.94 (57%) in optB88-vdW and 1.76 (52%) in RPBE. Every one was too far uphill in every method, so the methods' spread doesn't show this error. VASP repeated three of them in all but RPBE, and was a further 0.05 to 0.36 eV uphill (2% to 13% of the error). In rev-vdW-DF2, 93 differences between them of over 0.3 eV (5.1 on average) were 15% off, and 95% had the right sign. So rev-vdW-DF2 missed our pass mark (0.5 eV and 15%). For 3 that burn two precursors' ligands, the mean absolute error was 5.53 eV (8.9% of the mean size) in rev-vdW-DF2, 4.46 (7.1%) in r²SCAN+rVV10, 5.67 (9.1%) in optB88-vdW and 4.88 (7.8%) in RPBE. So rev-vdW-DF2 missed our pass mark (the same).", "Against 15 barriers of small molecules on Ru, Rh, Ir and NiAl, derived from measurements (three are those of functionals that match molecular beams, one of them RPBE), the mean absolute error was 0.41 eV (46% of the mean size) in rev-vdW-DF2, 0.50 (55%) in r²SCAN+rVV10, 0.35 (39%) in optB88-vdW and 0.16 (18%) in RPBE. On average rev-vdW-DF2 put the 7 from the gas 0.56 eV (77%) too low, the 5 splittings on the surface 0.29 eV (31%) too low and the 3 recombinations 0.28 eV (22%) too high. In rev-vdW-DF2, 29 differences between them of over 0.2 eV (0.87 on average) were 58% off, and 86% had the right sign. So rev-vdW-DF2 missed our pass mark (0.2 eV and 25%, with differences under 50% off and 85% right in sign). RPBE met it. Trends between faces are barely tested. No measured case had a halogen, a precursor or a large ligand, or was on Mo or a silicide.", "Against 9 binding energies of H, O and small molecules on Ru, Rh and Ir, derived from measurements, the mean absolute error was 0.33 eV (29% of the mean size) in rev-vdW-DF2, 0.49 (43%) in r²SCAN+rVV10, 0.33 (29%) in optB88-vdW and 0.29 (25%) in RPBE. In rev-vdW-DF2, all of them were too strong. RPBE's error is mostly that of NH₃ and two alkanes, which it binds too weakly or not at all. In rev-vdW-DF2, 7 differences between them of over 0.2 eV (0.61 on average) were 25% off, and 100% had the right sign. So rev-vdW-DF2 missed our pass mark (0.2 eV and 25%, with differences under 50% off and 85% right in sign). Trends between faces are barely tested. No measured case had a halogen, a precursor or a large ligand, or was on Mo or a compound."], "this_network": {"fragments": 80, "steps": {"with a saddle": 108}, "layers": 12}, "how_steps_are_given": "Each functional's list is the reaction energy and the barrier (electronic, in eV), and log10 of the rate constant per second at 200, 300 and 400 °C. All are for the bare face, and count from reactants that lie apart, so crowding changes them. A rate is the constant times each reactant's coverage, and a landing's is for one site at its dose's pressure. The bonds and the prefactor are rev-vdW-DF2's, and the prefactor goes with the electronic barrier at 300 °C. The lists of fastest steps rank only scissions, chosen transfers and desorption, and not additions or most other reverse steps, which may be faster.", "cycle": {"simulation": "rev-vdW-DF2's at 350 °C", "outcome": "self-limited growth", "its last cycle's balance for each Ni atom, to two figures, without traces but with side reactions, which an endless supply of gas can make huge": "Ni(iPr-dad)2(g) + 1.4 H2(g) → Ni(s) + 0.18 CH3CHCH2(g) + 3.9 C2H4(g) + 0.05 C2H2(g) + 4 HCN(g) + 3.5 CH4(g)", "route": "One closed route along that cycle's net flows, for one unit of Ni. Others run beside it, so its net reaction needn't be the balance.", "net": {"reaction": "Ni(iPr-dad)2(g) + 2 H2(g) → Ni(s) + 4 C2H4(g) + 4 HCN(g) + 4 CH4(g)", "electronic energy, and free energy at 200, 300 and 400 °C with each gas at 1 bar, in eV": {"rev-vdW-DF2": [6.51, -1.33, -2.84, -4.32], "r²SCAN+rVV10": [6.93, -0.92, -2.42, -3.9], "optB88-vdW": [6.24, -1.6, -3.1, -4.59], "RPBE": [3.01, -4.84, -6.34, -7.82]}, "agreement": "The functionals agree on the sign at 300 °C, where they differ by up to 3.92 eV, or 107% of its mean size.", "by_other_methods": {"about": "Enthalpy at 298 K, partly from measurement. The gases and the solid's free atoms are in each method, in Gaussians, with rev-vdW-DF2's vibrations. The atoms condense by their elements' measured enthalpies of sublimation (CRC Handbook, 2000), and a compound forms from its elements in rev-vdW-DF2. It has no spin–orbit coupling, whose lowering of a heavy atom would put deposition further downhill. No rate or simulation uses it. Against the tabulated enthalpies of 12 reductions of gaseous halides and oxides by H₂, the mean absolute error was 0.46 eV (20% of the mean size) in ωB97M-V, 0.55 (23%) in ωB97M(2) and 0.35 (15%) in CCSD(T). So ωB97M-V missed our pass mark (0.5 eV and 15%). On the 26 reactions by which the slabs' methods were checked, the mean absolute error was 0.72 eV (21% of the mean size) in ωB97M-V, 0.85 (25%) in ωB97M(2) and 0.32 (9.4%) in CCSD(T). On the 3 that burn ligands, the mean absolute error was 1.68 eV (2.7% of the mean size) in ωB97M-V, 1.68 (2.7%) in ωB97M(2) and 0.32 (2.1%) in CCSD(T) (on the 1 that gave a value). No scored case had Rh or Ir. The double hybrid ωB97M(2) can break down on Ni and Co complexes: it gives 4.0 eV for Ni(CO)4 → Ni + 4 CO, over twice CCSD(T)'s 1.9. No scored case had Co.", "enthalpy_at_25_°C_eV": {"ωB97M-V": 4.46, "ωB97M(2)": 4.73}}}, "doses": [{"dose": "Ni(iPr-dad)2", "sum": "Ni(iPr-dad)2(g) → Ni(s) + 4 CCHNCC* + 14 H2(g)", "steps": [{"step": "Ni(iPr-dad)2(g) → Ni(iPr-dad)2*", "rev-vdW-DF2": [-2.99, 0.0, 3.6, 3.6, 3.6], "r²SCAN+rVV10": [-3.67, 0.0, 3.6, 3.6, 3.6], "optB88-vdW": [-3.04, 0.0, 3.6, 3.6, 3.6], "RPBE": [1.14, 1.14, -17.4, -15.3, -13.7]}, {"step": "Ni(iPr-dad)2* → Ni(CH3CH(CH3)NCHCHNC(CH3)CH3)(iPr-dad)* + H*", "rev-vdW-DF2": [-0.85, 0.75, 7.4, 8.5, 9.3], "r²SCAN+rVV10": [-0.99, 0.53, 9.7, 10.5, 11.0], "optB88-vdW": [-0.72, 0.81, 6.8, 8.0, 8.9], "RPBE": [-0.58, 0.92, 5.6, 7.1, 8.1], "bonds_at_the_saddle": "C–H 1.44 Å", "log10_prefactor": 15.1}, {"step": "Ni(CH3CH(CH3)NCHCHNC(CH3)CH3)(iPr-dad)* → Ni(iPr-dad)* + CH3CH(CH3)NCHCHNC(CH3)CH3*", "rev-vdW-DF2": [-0.05, 1.17, 0.6, 2.8, 4.3], "r²SCAN+rVV10": [0.11, 1.28, -0.6, 1.8, 3.5], "optB88-vdW": [-0.07, 1.09, 1.4, 3.4, 4.9], "RPBE": [-0.7, 1.0, 2.4, 4.3, 5.6], "bonds_at_the_saddle": "Ni–N 2.72 Å", "log10_prefactor": 13.0}, {"step": "Ni(iPr-dad)* → Ni(CH3CH(CH3)NCHCHNC(CH3)CH3)* + H*", "rev-vdW-DF2": [-0.03, 0.56, 8.7, 9.5, 10.0], "r²SCAN+rVV10": [-0.18, 0.53, 9.0, 9.7, 10.3], "optB88-vdW": [0.06, 0.64, 7.8, 8.8, 9.4], "RPBE": [0.08, 0.83, 5.9, 7.1, 8.0], "bonds_at_the_saddle": "C–H 1.60 Å", "log10_prefactor": 14.4}, {"step": "Ni(CH3CH(CH3)NCHCHNC(CH3)CH3)* → Ni* + CH3CH(CH3)NCHCHNC(CH3)CH3*", "note": "Its top is the highest of several saddles.", "rev-vdW-DF2": [0.25, 0.75, 3.7, 5.1, 6.0], "r²SCAN+rVV10": [0.34, 0.92, 1.9, 3.6, 4.7], "optB88-vdW": [0.26, 0.77, 3.5, 4.9, 5.8], "RPBE": [0.25, 1.11, -0.1, 1.9, 3.3], "bonds_at_the_saddle": "Ni–N 2.78 Å", "log10_prefactor": 11.6}, {"step": "CH3CH(CH3)NCHCHNC(CH3)CH3* → CH3CH(CH3)NCHCNC(CH3)CH3* + H*", "times": "2", "rev-vdW-DF2": [-0.22, 0.41, 10.3, 10.8, 11.2], "r²SCAN+rVV10": [-0.22, 0.44, 9.9, 10.6, 11.0], "optB88-vdW": [-0.17, 0.49, 9.4, 10.1, 10.6], "RPBE": [-0.21, 0.43, 10.0, 10.6, 11.0], "bonds_at_the_saddle": "C–H 1.64 Å", "log10_prefactor": 14.4}, {"step": "CH3CH(CH3)NCHCNC(CH3)CH3* → CH3CH(CH3)NCHCNC(CH2)CH3* + H*", "times": "2", "rev-vdW-DF2": [0.05, 0.81, 5.0, 6.2, 7.1], "r²SCAN+rVV10": [0.0, 0.81, 5.0, 6.2, 7.0], "optB88-vdW": [0.2, 0.92, 3.8, 5.2, 6.2], "RPBE": [0.59, 1.24, 0.4, 2.4, 3.9], "bonds_at_the_saddle": "C–H 1.42 Å", "log10_prefactor": 13.3}, {"step": "CH3CH(CH3)NCHCNC(CH2)CH3* → CH3CH(CH3)NCHCNC(CH2)CH2* + H*", "times": "2", "rev-vdW-DF2": [-0.13, 0.54, 8.2, 9.0, 9.5], "r²SCAN+rVV10": [-0.1, 0.6, 7.6, 8.5, 9.1], "optB88-vdW": [-0.12, 0.58, 7.8, 8.6, 9.3], "RPBE": [0.02, 0.66, 6.9, 7.9, 8.7], "bonds_at_the_saddle": "C–H 1.44 Å", "log10_prefactor": 13.7}, {"step": "CH3CH(CH3)NCHCNC(CH2)CH2* → CH3CH(CH2)NCHCNC(CH2)CH2* + H*", "times": "2", "rev-vdW-DF2": [0.15, 0.79, 5.8, 6.9, 7.8], "r²SCAN+rVV10": [0.02, 0.78, 5.9, 7.1, 7.9], "optB88-vdW": [0.26, 0.89, 4.7, 6.1, 7.1], "RPBE": [0.53, 1.08, 2.7, 4.4, 5.6], "bonds_at_the_saddle": "C–H 1.59 Å", "log10_prefactor": 13.9}, {"step": "CH3CH(CH2)NCHCNC(CH2)CH2* → CH3CH(CH)NCHCNC(CH2)CH2* + H*", "times": "2", "rev-vdW-DF2": [-0.18, 0.42, 9.9, 10.5, 11.0], "r²SCAN+rVV10": [-0.12, 0.44, 9.8, 10.4, 10.9], "optB88-vdW": [-0.11, 0.5, 9.1, 9.8, 10.4], "RPBE": [-0.08, 0.5, 9.1, 9.8, 10.4], "bonds_at_the_saddle": "C–H 1.68 Å", "log10_prefactor": 14.3}, {"step": "CH3CH(CH)NCHCNC(CH2)CH2* → CH3CH(C)NCHCNC(CH2)CH2* + H*", "times": "2", "rev-vdW-DF2": [-0.14, 0.58, 8.1, 9.0, 9.6], "r²SCAN+rVV10": [0.04, 0.78, 6.0, 7.2, 8.1], "optB88-vdW": [-0.13, 0.63, 7.6, 8.6, 9.2], "RPBE": [-0.16, 0.59, 8.1, 9.0, 9.6], "bonds_at_the_saddle": "C–H 1.49 Å", "log10_prefactor": 14.1}, {"step": "CH3CH(C)NCHCNC(CH2)CH2* → CH3CH(C)NCHCNC(CH)CH2* + H*", "times": "2", "rev-vdW-DF2": [0.43, 1.08, 3.6, 5.4, 6.6], "r²SCAN+rVV10": [0.51, 1.2, 2.4, 4.3, 5.7], "optB88-vdW": [0.57, 1.23, 2.0, 4.0, 5.5], "RPBE": [0.61, 1.3, 1.3, 3.5, 5.0], "bonds_at_the_saddle": "C–H 1.83 Å", "log10_prefactor": 14.9}, {"step": "CH3CH(C)NCHCNC(CH)CH2* → CH3CH(C)NCHCNCCH2* + CH*", "times": "2", "rev-vdW-DF2": [0.21, 0.43, 8.5, 9.3, 9.8], "r²SCAN+rVV10": [0.34, 0.48, 8.0, 8.9, 9.5], "optB88-vdW": [0.14, 0.44, 8.4, 9.2, 9.8], "RPBE": [0.12, 0.43, 8.5, 9.3, 9.8], "bonds_at_the_saddle": "C–C 1.93 Å", "log10_prefactor": 13.1}, {"step": "CH3CH(C)NCHCNCCH2* → CH3CH(C)NCHCNCCH* + H*", "times": "2", "rev-vdW-DF2": [-0.12, 0.64, 7.6, 8.6, 9.3], "r²SCAN+rVV10": [-0.1, 0.65, 7.5, 8.6, 9.3], "optB88-vdW": [-0.12, 0.66, 7.3, 8.4, 9.2], "RPBE": [-0.18, 0.57, 8.3, 9.2, 9.9], "bonds_at_the_saddle": "C–H 1.65 Å", "log10_prefactor": 14.3}, {"step": "CH3CH(C)NCHCNCCH* → CH3CH(C)NCHCNC* + CH*", "times": "2", "rev-vdW-DF2": [-0.23, 0.86, 3.8, 5.3, 6.4], "r²SCAN+rVV10": [-0.18, 0.9, 3.4, 5.0, 6.1], "optB88-vdW": [-0.17, 0.87, 3.7, 5.2, 6.3], "RPBE": [-0.11, 0.86, 3.8, 5.3, 6.4], "bonds_at_the_saddle": "C–C 2.08 Å", "log10_prefactor": 12.9}, {"step": "CH3CH(C)NCHCNC* → CH3CH(C)NCHC* + CN*", "times": "2", "rev-vdW-DF2": [-0.28, 0.64, 6.8, 8.0, 8.8], "r²SCAN+rVV10": [-0.4, 0.6, 7.3, 8.4, 9.1], "optB88-vdW": [-0.3, 0.61, 7.1, 8.2, 9.0], "RPBE": [-0.54, 0.57, 7.6, 8.6, 9.3], "bonds_at_the_saddle": "N–C 1.89 Å", "log10_prefactor": 13.6}, {"step": "CH3CH(C)NCHC* → CH3C(C)NCHC* + H*", "times": "2", "rev-vdW-DF2": [-0.48, 0.55, 8.9, 9.7, 10.3], "r²SCAN+rVV10": [-0.54, 0.48, 9.6, 10.2, 10.7], "optB88-vdW": [-0.44, 0.62, 8.2, 9.1, 9.7], "RPBE": [-0.44, 0.72, 7.1, 8.2, 8.9], "bonds_at_the_saddle": "C–H 1.52 Å", "log10_prefactor": 14.5}, {"step": "CH3C(C)NCHC* → CH2C(C)NCHC* + H*", "times": "2", "rev-vdW-DF2": [0.56, 1.25, 0.3, 2.3, 3.8], "r²SCAN+rVV10": [0.56, 1.39, -1.2, 1.1, 2.7], "optB88-vdW": [0.71, 1.37, -1.0, 1.3, 2.9], "RPBE": [1.1, 1.68, -4.4, -1.5, 0.5], "bonds_at_the_saddle": "C–H 1.56 Å", "log10_prefactor": 13.3}, {"step": "CH2C(C)NCHC* → CHC(C)NCHC* + H*", "times": "2", "rev-vdW-DF2": [0.08, 0.65, 7.5, 8.5, 9.3], "r²SCAN+rVV10": [0.18, 0.73, 6.7, 7.9, 8.7], "optB88-vdW": [0.12, 0.7, 7.0, 8.1, 8.9], "RPBE": [0.17, 0.75, 6.5, 7.7, 8.6], "bonds_at_the_saddle": "C–H 1.78 Å", "log10_prefactor": 14.3}, {"step": "CHC(C)NCHC* → CCHNCC* + CH*", "times": "2", "rev-vdW-DF2": [-0.17, 0.68, 6.4, 7.6, 8.5], "r²SCAN+rVV10": [-0.18, 0.71, 6.0, 7.3, 8.2], "optB88-vdW": [-0.21, 0.69, 6.3, 7.5, 8.4], "RPBE": [-0.27, 0.69, 6.3, 7.5, 8.4], "bonds_at_the_saddle": "C–C 1.94 Å", "log10_prefactor": 13.6}, {"step": "CH* → C* + H*", "times": "2", "rev-vdW-DF2": [0.43, 1.3, 0.7, 3.0, 4.5], "r²SCAN+rVV10": [0.42, 1.27, 1.0, 3.2, 4.7], "optB88-vdW": [0.48, 1.36, 0.1, 2.5, 4.1], "RPBE": [0.58, 1.43, -0.7, 1.8, 3.5], "bonds_at_the_saddle": "C–H 1.73 Å", "log10_prefactor": 14.4}, {"step": "2 CH* → C2H2*", "times": "2", "rev-vdW-DF2": [-0.32, 0.75, 5.0, 6.5, 7.4], "r²SCAN+rVV10": [-0.52, 0.66, 6.0, 7.3, 8.1], "optB88-vdW": [-0.28, 0.78, 4.6, 6.1, 7.2], "RPBE": [-0.31, 0.78, 4.7, 6.2, 7.2], "bonds_at_the_saddle": "C–C 1.90 Å", "log10_prefactor": 13.0}, {"step": "C2H2* → CHC* + H*", "times": "2", "rev-vdW-DF2": [0.31, 1.13, 2.9, 4.8, 6.1], "r²SCAN+rVV10": [0.29, 1.13, 2.9, 4.8, 6.2], "optB88-vdW": [0.34, 1.17, 2.4, 4.4, 5.8], "RPBE": [0.39, 1.24, 1.7, 3.9, 5.3], "bonds_at_the_saddle": "C–H 1.77 Å", "log10_prefactor": 14.7}, {"step": "CHC* + CN* → CCHNC*", "times": "2", "rev-vdW-DF2": [0.03, 1.16, 0.7, 2.8, 4.4], "r²SCAN+rVV10": [0.44, 1.38, -1.6, 0.9, 2.7], "optB88-vdW": [-0.02, 1.08, 1.6, 3.6, 5.0], "RPBE": [-0.2, 1.06, 1.8, 3.8, 5.2], "bonds_at_the_saddle": "C–N 2.03 Å", "log10_prefactor": 13.0}, {"step": "CCHNC* + C* → CCHNCC*", "times": "2", "rev-vdW-DF2": [-0.31, 1.0, 2.5, 4.4, 5.7], "r²SCAN+rVV10": [-0.44, 0.93, 3.3, 5.0, 6.2], "optB88-vdW": [-0.34, 1.03, 2.2, 4.1, 5.5], "RPBE": [-0.43, 1.0, 2.6, 4.4, 5.7], "bonds_at_the_saddle": "C–C 1.98 Å", "log10_prefactor": 13.2}, {"step": "2 H* → H2*, with no saddle by assumption", "times": "14", "note": "Many starts of H2* fell apart as they relaxed on the learned potential PET-MAD, so the simulation lets it split and rejoin with no saddle, beside any path that has one. DFT didn't test that.", "reaction_energy_eV": {"rev-vdW-DF2": 0.82, "r²SCAN+rVV10": 0.85, "optB88-vdW": 0.79, "RPBE": 0.76}}, {"step": "H2* → H2(g)", "times": "14", "rev-vdW-DF2": [0.26, 0.26, 11.8, 12.2, 12.4], "r²SCAN+rVV10": [0.35, 0.35, 10.9, 11.4, 11.7], "optB88-vdW": [0.2, 0.2, 12.5, 12.7, 12.9], "RPBE": [0.0, 0.0, 13.0, 13.1, 13.1], "log10_prefactor": 14.4}, {"step": "Ni* → Ni(s)", "reaction_energy_eV": {"rev-vdW-DF2": -1.17, "r²SCAN+rVV10": -1.26, "optB88-vdW": -1.11, "RPBE": -1.05}}]}, {"dose": "H2", "sum": "4 CCHNCC* + 16 H2(g) → 4 C2H4(g) + 4 HCN(g) + 4 CH4(g)", "steps": [{"step": "CCHNCC* → CCHNC* + C*", "times": "4", "rev-vdW-DF2": [0.31, 1.31, -0.9, 1.5, 3.2], "r²SCAN+rVV10": [0.44, 1.37, -1.5, 1.0, 2.7], "optB88-vdW": [0.34, 1.37, -1.6, 0.9, 2.7], "RPBE": [0.43, 1.43, -2.2, 0.4, 2.3], "bonds_at_the_saddle": "C–C 1.98 Å", "log10_prefactor": 13.0}, {"step": "CCHNC* → CHC* + CN*", "times": "4", "rev-vdW-DF2": [-0.03, 1.13, 2.2, 4.2, 5.7], "r²SCAN+rVV10": [-0.44, 0.94, 4.2, 5.9, 7.1], "optB88-vdW": [0.02, 1.1, 2.6, 4.5, 5.9], "RPBE": [0.2, 1.25, 0.9, 3.2, 4.8], "bonds_at_the_saddle": "C–N 2.03 Å", "log10_prefactor": 14.2}, {"step": "H2(g) → H2*", "times": "16", "rev-vdW-DF2": [-0.26, 0.0, 5.8, 5.7, 5.7], "r²SCAN+rVV10": [-0.35, 0.0, 5.8, 5.7, 5.7], "optB88-vdW": [-0.2, 0.0, 5.8, 5.7, 5.7], "RPBE": [0.0, 0.0, 4.2, 4.4, 4.5]}, {"step": "H2* → 2 H*, with no saddle by assumption", "times": "16", "note": "Many starts of H2* fell apart as they relaxed on the learned potential PET-MAD, so the simulation lets it split and rejoin with no saddle, beside any path that has one. DFT didn't test that.", "reaction_energy_eV": {"rev-vdW-DF2": -0.82, "r²SCAN+rVV10": -0.85, "optB88-vdW": -0.79, "RPBE": -0.76}}, {"step": "CHC* + H* → C2H2*", "times": "4", "rev-vdW-DF2": [-0.31, 0.82, 5.1, 6.6, 7.7], "r²SCAN+rVV10": [-0.29, 0.84, 4.9, 6.5, 7.6], "optB88-vdW": [-0.34, 0.83, 4.9, 6.5, 7.6], "RPBE": [-0.39, 0.85, 4.8, 6.3, 7.5], "bonds_at_the_saddle": "C–H 1.77 Å", "log10_prefactor": 13.8}, {"step": "C2H2* + H* → CH2CH*", "times": "4", "rev-vdW-DF2": [0.68, 0.93, 3.0, 4.7, 6.0], "r²SCAN+rVV10": [0.66, 0.91, 3.1, 4.8, 6.0], "optB88-vdW": [0.59, 0.93, 3.0, 4.7, 6.0], "RPBE": [0.53, 0.88, 3.4, 5.1, 6.3], "bonds_at_the_saddle": "C–H 1.27 Å", "log10_prefactor": 12.9}, {"step": "CH2CH* + H* → C2H4*", "times": "4", "rev-vdW-DF2": [-0.02, 0.58, 7.2, 8.3, 9.1], "r²SCAN+rVV10": [-0.04, 0.58, 7.2, 8.4, 9.1], "optB88-vdW": [-0.08, 0.58, 7.1, 8.3, 9.1], "RPBE": [-0.13, 0.57, 7.3, 8.4, 9.2], "bonds_at_the_saddle": "C–H 1.75 Å", "log10_prefactor": 13.4}, {"step": "C2H4* → C2H4(g)", "times": "4", "rev-vdW-DF2": [1.1, 1.1, 5.0, 7.0, 8.3], "r²SCAN+rVV10": [1.29, 1.29, 3.0, 5.3, 6.9], "optB88-vdW": [1.01, 1.01, 5.9, 7.8, 9.0], "RPBE": [0.24, 0.24, 13.0, 13.1, 13.1], "log10_prefactor": 16.7}, {"step": "CN* + H* → HCN*", "times": "4", "rev-vdW-DF2": [-0.07, 1.0, 3.3, 5.2, 6.5], "r²SCAN+rVV10": [0.06, 1.1, 2.3, 4.3, 5.7], "optB88-vdW": [-0.07, 1.02, 3.1, 5.0, 6.3], "RPBE": [-0.09, 1.0, 3.3, 5.2, 6.5], "bonds_at_the_saddle": "C–H 1.66 Å", "log10_prefactor": 13.9}, {"step": "HCN* → HCN(g)", "times": "4", "rev-vdW-DF2": [1.7, 1.7, -0.9, 2.2, 4.3], "r²SCAN+rVV10": [1.92, 1.92, -3.2, 0.3, 2.7], "optB88-vdW": [1.55, 1.55, 0.7, 3.5, 5.4], "RPBE": [0.83, 0.83, 8.3, 9.8, 10.8], "log10_prefactor": 17.1}, {"step": "C* + H* → CH*", "times": "4", "rev-vdW-DF2": [-0.43, 0.87, 4.6, 6.2, 7.3], "r²SCAN+rVV10": [-0.42, 0.85, 4.8, 6.3, 7.5], "optB88-vdW": [-0.48, 0.88, 4.5, 6.1, 7.3], "RPBE": [-0.58, 0.85, 4.7, 6.3, 7.4], "bonds_at_the_saddle": "C–H 1.73 Å", "log10_prefactor": 13.8}, {"step": "CH* + H* → CH2*", "times": "4", "rev-vdW-DF2": [0.38, 0.66, 6.4, 7.7, 8.6], "r²SCAN+rVV10": [0.29, 0.65, 6.6, 7.9, 8.7], "optB88-vdW": [0.36, 0.67, 6.3, 7.6, 8.5], "RPBE": [0.33, 0.65, 6.6, 7.9, 8.7], "bonds_at_the_saddle": "C–H 1.67 Å", "log10_prefactor": 13.6}, {"step": "CH2* + H* → CH3*", "times": "4", "rev-vdW-DF2": [-0.02, 0.63, 6.8, 8.0, 8.9], "r²SCAN+rVV10": [-0.12, 0.62, 6.9, 8.1, 8.9], "optB88-vdW": [-0.07, 0.63, 6.8, 8.0, 8.9], "RPBE": [-0.12, 0.61, 7.0, 8.2, 9.0], "bonds_at_the_saddle": "C–H 1.74 Å", "log10_prefactor": 13.5}, {"step": "CH3* + H* → CH4*", "times": "4", "rev-vdW-DF2": [0.14, 0.92, 4.3, 6.1, 7.4], "r²SCAN+rVV10": [0.25, 1.09, 2.4, 4.6, 6.1], "optB88-vdW": [-0.02, 0.85, 5.0, 6.7, 7.9], "RPBE": [-0.42, 0.72, 6.4, 7.8, 8.9], "bonds_at_the_saddle": "C–H 1.56 Å", "log10_prefactor": 14.1}, {"step": "CH4* → CH4(g)", "times": "4", "rev-vdW-DF2": [0.13, 0.13, 11.5, 11.5, 11.5], "r²SCAN+rVV10": [0.16, 0.16, 11.1, 11.2, 11.3], "optB88-vdW": [0.17, 0.17, 11.0, 11.1, 11.2], "RPBE": [-0.08, 0.0, 13.0, 13.1, 13.0], "log10_prefactor": 12.7}]}]}, "competing_reactions": {"fastest_steps_of_each_reactant_and_ligand": {"Ni(iPr-dad)2*": [{"step": "Ni(iPr-dad)2* → Ni(CH3CH(CH3)NCHCHNC(CH3)CH3)(iPr-dad)* + H*", "values": "as above"}, {"step": "Ni(iPr-dad)2* → Ni(iPr-dad)* + iPr-dad*", "note": "Its top is the highest of several saddles.", "rev-vdW-DF2": [-0.73, 1.77, -3.8, -0.5, 1.8], "r²SCAN+rVV10": [-0.8, 1.74, -3.4, -0.2, 2.0], "optB88-vdW": [-0.66, 1.66, -2.6, 0.4, 2.6], "RPBE": [-1.09, 1.22, 2.1, 4.3, 5.9], "bonds_at_the_saddle": "Ni–N 2.81 Å", "log10_prefactor": 15.1}, {"step": "Ni(iPr-dad)2* → Ni(iPr-dad)2(g)", "rev-vdW-DF2": [2.99, 2.99, -9.9, -4.3, -0.5], "r²SCAN+rVV10": [3.67, 3.67, -17.2, -10.4, -5.6], "optB88-vdW": [3.04, 3.04, -10.5, -4.8, -0.8], "RPBE": [-1.14, 0.0, 13.0, 13.1, 13.1], "log10_prefactor": 21.9}], "H2*": [{"step": "H2* → 2 H*", "rev-vdW-DF2": [-0.82, 0.07, 13.0, 13.1, 13.1], "r²SCAN+rVV10": [-0.85, 0.07, 13.0, 13.1, 13.1], "optB88-vdW": [-0.79, 0.1, 12.8, 12.9, 12.9], "RPBE": [-0.76, 0.09, 12.9, 13.0, 13.0], "bonds_at_the_saddle": "H–H 1.13 Å", "log10_prefactor": 13.7}, {"step": "H2* → H2(g)", "values": "as above"}], "iPr-dad*": [{"step": "iPr-dad* → 2 CH3CH(CH3)NCH*", "rev-vdW-DF2": [-0.11, 0.45, 8.7, 9.5, 10.1], "r²SCAN+rVV10": [0.08, 0.59, 7.3, 8.3, 9.1], "optB88-vdW": [-0.09, 0.51, 8.2, 9.1, 9.7], "RPBE": [-0.33, 0.44, 8.9, 9.6, 10.2], "bonds_at_the_saddle": "C–C 1.88 Å", "log10_prefactor": 13.5}, {"step": "iPr-dad* → CH3CH(CH3)NCHCHNC(CH3)CH3* + H*", "rev-vdW-DF2": [-0.17, 0.73, 6.7, 7.8, 8.5], "r²SCAN+rVV10": [-0.09, 0.8, 5.9, 7.2, 8.0], "optB88-vdW": [-0.14, 0.82, 5.7, 7.0, 7.8], "RPBE": [-0.19, 0.98, 4.0, 5.6, 6.7], "bonds_at_the_saddle": "C–H 1.54 Å", "log10_prefactor": 14.2}, {"step": "iPr-dad* → iPr-dad(g)", "rev-vdW-DF2": [2.66, 2.66, -8.1, -3.2, 0.2], "r²SCAN+rVV10": [3.2, 3.2, -13.8, -8.0, -3.9], "optB88-vdW": [2.65, 2.65, -7.9, -3.1, 0.3], "RPBE": [0.09, 0.09, 13.0, 13.1, 13.1], "log10_prefactor": 20.2}]}, "the_precursor_alone": {"about": "One dose and purge of the precursor on the clean face at 400 °C, in rev-vdW-DF2's simulation.", "gases_given_off_less_taken_up_per_nm2": {"H2(g)": 15, "HCN(g)": 1.8, "Ni(iPr-dad)2(g)": -1.1}, "left_on_each_nm2": {"CCHNCC*": 2.8, "CHCC*": 1.6, "C2*": 0.31}, "one_of_its_routes": "Ni(iPr-dad)2(g) → Ni(s) + 2 CCHNCC* + 2 HCN(g) + 2 CHCC* + 13 H2(g)", "steps": [{"step": "Ni(iPr-dad)2(g) → Ni(iPr-dad)2*", "values": "as above"}, {"step": "Ni(iPr-dad)2* → Ni(CH3CH(CH3)NCHCHNC(CH3)CH3)(iPr-dad)* + H*", "values": "as above"}, {"step": "Ni(CH3CH(CH3)NCHCHNC(CH3)CH3)(iPr-dad)* → Ni(iPr-dad)* + CH3CH(CH3)NCHCHNC(CH3)CH3*", "values": "as above"}, {"step": "Ni(iPr-dad)* → Ni(CH3CH(CH3)NCHCHNC(CH3)CH3)* + H*", "values": "as above"}, {"step": "Ni(CH3CH(CH3)NCHCHNC(CH3)CH3)* → Ni* + CH3CH(CH3)NCHCHNC(CH3)CH3*", "values": "as above"}, {"step": "CH3CH(CH3)NCHCHNC(CH3)CH3* → CH3CH(CH3)NCHCNC(CH3)CH3* + H*", "times": "2", "values": "as above"}, {"step": "CH3CH(CH3)NCHCNC(CH3)CH3* → CH3CH(CH3)NCHCNC(CH2)CH3* + H*", "times": "2", "values": "as above"}, {"step": "CH3CH(CH3)NCHCNC(CH2)CH3* → CH3CH(CH3)NCHCNC(CH2)CH2* + H*", "times": "2", "values": "as above"}, {"step": "CH3CH(CH3)NCHCNC(CH2)CH2* → CH3CH(CH2)NCHCNC(CH2)CH2* + H*", "times": "2", "values": "as above"}, {"step": "CH3CH(CH2)NCHCNC(CH2)CH2* → CH3CH(CH)NCHCNC(CH2)CH2* + H*", "times": "2", "values": "as above"}, {"step": "CH3CH(CH)NCHCNC(CH2)CH2* → CH3CH(C)NCHCNC(CH2)CH2* + H*", "times": "2", "values": "as above"}, {"step": "CH3CH(C)NCHCNC(CH2)CH2* → CH3CH(C)NCHCNC(CH)CH2* + H*", "times": "2", "values": "as above"}, {"step": "CH3CH(C)NCHCNC(CH)CH2* → CH3CH(C)NCHCNCCH2* + CH*", "times": "2", "values": "as above"}, {"step": "CH3CH(C)NCHCNCCH2* → CH3CH(C)NCHCNCCH* + H*", "times": "2", "values": "as above"}, {"step": "CH3CH(C)NCHCNCCH* → CH3CH(C)NCHCNC* + CH*", "times": "2", "values": "as above"}, {"step": "CH3CH(C)NCHCNC* → CH3CH(C)NCHC* + CN*", "times": "2", "values": "as above"}, {"step": "CH3CH(C)NCHC* → CH3C(C)NCHC* + H*", "times": "2", "values": "as above"}, {"step": "CH3C(C)NCHC* → CH2C(C)NCHC* + H*", "times": "2", "values": "as above"}, {"step": "CH2C(C)NCHC* → CHC(C)NCHC* + H*", "times": "2", "values": "as above"}, {"step": "CHC(C)NCHC* → CCHNCC* + CH*", "times": "2", "values": "as above"}, {"step": "2 CH* → C2H2*", "times": "2", "values": "as above"}, {"step": "C2H2* → CHC* + H*", "times": "2", "values": "as above"}, {"step": "CHC* → C2* + H*", "times": "2", "rev-vdW-DF2": [0.51, 1.3, 1.0, 3.1, 4.7], "r²SCAN+rVV10": [0.42, 1.28, 1.2, 3.3, 4.8], "optB88-vdW": [0.53, 1.35, 0.4, 2.6, 4.2], "RPBE": [0.57, 1.35, 0.4, 2.7, 4.3], "bonds_at_the_saddle": "C–H 1.46 Å", "log10_prefactor": 14.5}, {"step": "CN* + H* → HCN*", "times": "2", "values": "as above"}, {"step": "HCN* → HCN(g)", "times": "2", "values": "as above"}, {"step": "C2* + CH* → CHCC*", "times": "2", "rev-vdW-DF2": [-0.22, 0.92, 3.3, 5.0, 6.2], "r²SCAN+rVV10": [-0.19, 1.01, 2.4, 4.3, 5.6], "optB88-vdW": [-0.23, 0.95, 3.0, 4.8, 6.0], "RPBE": [-0.25, 0.96, 2.9, 4.7, 5.9], "bonds_at_the_saddle": "C–C 1.94 Å", "log10_prefactor": 13.1}, {"step": "2 H* → H2*, with no saddle by assumption", "times": "13", "values": "as above"}, {"step": "H2* → H2(g)", "times": "13", "values": "as above"}, {"step": "Ni* → Ni(s)", "values": "as above"}]}, "by_thermodynamics": {"about": "Each reactant's most favourable overall reaction by itself or with the film, whatever its rate, among the calculated solids and this network's gases, by rev-vdW-DF2's free energy at 300 °C.", "Ni(iPr-dad)2": {"reaction": "Ni(iPr-dad)2(g) → Ni(s) + 8 C(s) + 2 N2(g) + 8 CH4(g)", "electronic energy, and free energy at 200, 300 and 400 °C with each gas at 1 bar, in eV": {"rev-vdW-DF2": [-4.5, -11.27, -12.51, -13.73], "r²SCAN+rVV10": [-4.63, -11.39, -12.64, -13.86], "optB88-vdW": [-4.61, -11.37, -12.62, -13.84], "RPBE": [-6.03, -12.8, -14.04, -15.27]}, "agreement": "The functionals agree on the sign at 300 °C, where they differ by up to 1.53 eV, or 12% of its mean size."}, "H2": "none"}, "decomposition_in_the_gas": {"method": "Single points in Gaussian bases in our DFT code, on PBE0-D3(BJ) structures, for the single steps that a search with the learned potential OrbMol-v2 found likeliest. Saddles have transition-state theory's rates, and bonds that break without one a ceiling, from rejoining at every collision. The rates are for 10 Pa of the vapour in 100 Pa of N2, and are forward ones alone, so less is lost where the products rejoin. Surfaces, chains and routes of several steps aren't counted, and can be far faster. Against 5 measured rates of silanes' and aluminium alkyls' eliminations at high pressure, the rates were off by a mean factor of 18.1 in ωB97M-V, 19.8 in PBE0-D3(BJ) and 86.0 in r²SCAN-D4. As free-energy barriers, in ωB97M-V, 8 differences between them of over 0.2 eV (0.68 on average) were 29% off, and 100% had the right sign. So ωB97M-V missed our pass mark (tenfold, with differences under 50% off and 85% right in sign). No transition metal's rate was checked, nor the slowing at low pressure. These rates aren't in the simulation.", "Ni(iPr-dad)2": {"fastest_at_400_°C": "Ni(iPr-dad)2 → Ni(iPr-dad) + iPr-dad", "doubts": ["Some of these results are doubtful; see the notes after them."], "log10 of a ceiling on the calculated channels' forward rate per second at 200, 300 and 400 °C": {"ωB97M-V": [-4.8, -0.2, 3.0], "PBE0-D3(BJ)": [-4.6, -0.4, 2.6], "r²SCAN-D4": [-3.1, 0.8, 3.5], "ωB97M(2)": [-3.0, 1.3, 4.3]}, "notes_on_the_results": {"doubts": ["The fastest channel, Ni(iPr-dad)2 → Ni(iPr-dad) + iPr-dad, needs a change of spin, so its real rate may be lower by many powers of ten."]}}, "H2": {"fastest_at_400_°C": "H2 → 2 H", "log10 of a ceiling on the calculated channels' forward rate per second at 200, 300 and 400 °C": {"ωB97M-V": [-39.8, -31.6, -25.8], "PBE0-D3(BJ)": [-38.0, -30.1, -24.5], "r²SCAN-D4": [-39.4, -31.3, -25.6], "ωB97M(2)": [-39.8, -31.6, -25.8], "CCSD(T)": [-40.2, -31.9, -26.1]}}}}, "simulated_growth": {"about": "Simulated every 25 °C. Growth is the metal's atoms a nm² in the last cycle, and counts from 0.15. It's unlimited, as in chemical vapour deposition, if it's over 30 or if a dose of the precursor by itself still deposits over a quarter as much after 200 to 1,900 s of it, on the shared steps, which lack any traps or routes that this cycle's add. That deposit may then still be changing, by tenfold or more. What one reactant deposits otherwise is named at about that share, and etching is a net loss of the metal. Such rates assume an endless supply of gas. Self-limited growth needn't be saturated, since the cycle may clear the residues that stop a reactant by itself. A window is where growth is self-limited, the metal's share of the deposit is within 9 at.% of the film's, the precursor doesn't go on depositing with its residues, and no foreign solid is named. One is named only if it's favoured at the end of every dose (in unlimited growth, of the precursor's), among the elements and the incomplete set of compounds, nearly all binary, that were calculated. The face also has to hold over one atom a nm² of each of its foreign elements, even if only in whole ligands, so a solid may be favoured within a window too. Of several, the one that gains most for each of its atoms is named, though another may be more stable. Where the cycles swing, and no solid passes that test in all of them, one that passes it in over half of them is named. All four functionals put every checked deposition from a halide, a carbonyl or RuO4 too far uphill, by about half of its enthalpy's mean size, so a lack of growth, or etching, may be false even where they agree.", "doubt": "The precursor's carbon has no sink in the model's main runs, so any that stays shuts the face, and limits the growth by assumption. A lack of deposition by the precursor alone, or a window's upper end, is therefore no sign that it's stable. In the other limit, if its carbon can also become graphite with no barrier, which may be too easy, the precursor alone first goes on depositing at 200 °C in rev-vdW-DF2. Only bare C atoms and chains become graphite, so any other fragments can jam the face, and delay that by over 100 K.", "rev-vdW-DF2": {"outcomes": {"50 to 175 °C": "no growth of Ni, with solid C favoured", "200 to 250 °C": "self-limited growth, with solid C favoured", "275 to 650 °C": "self-limited growth"}, "°C": [100, 150, 200, 250, 300, 350, 400], "Ni in a cycle": [0, 0.0055, 0.17, 0.96, 1.1, 1.1, 1.1], "Ni from the precursor alone, with no sink for its carbon": [0.0089, 0, 0, 0, 0, 0, 0], "Ni from the precursor alone, if its residues can form solids, and its carbon graphite, with no barrier": [0.0089, 0, 0.21, 1.9, 13, 130, 950], "where_the_layer_swings_from_cycle_to_cycle_so_that_the_last_ones'_mean_is_given": "150 °C", "C left in broken ligands by its first dose": [8.4, 13, 18, 17, 17, 17, 16], "at_175_°C_where_the_cycles_give_no_growth": {"left_on_each_nm2": {"CCHNCC*": 2.3, "CH3C(C)NCHC*": 1.0, "N*": 0.62, "CHCC*": 0.17}, "most_limiting_step": "CCHNCC* → CCHNC* + C*, in the dose and purge of H2. Its barrier on the bare face is 1.31 eV. Made ten times faster both ways, it raises the growth a few cycles later from 0.058 to 0.11, the most of 37 tried that pile up no residue. Over the last 20 of 200 more cycles the mean growth is 0.11 with that haste, and 0.058 without."}}, "r²SCAN+rVV10": {"outcomes": {"50 to 75 °C": "no growth of Ni", "100 to 200 °C": "no growth of Ni, with solid C favoured", "225 to 250 °C": "self-limited growth, with solid C favoured", "275 to 650 °C": "self-limited growth"}, "°C": [100, 150, 200, 250, 300, 350, 400], "Ni in a cycle": [0, 0.0078, 0.13, 0.87, 1.3, 1.3, 1.2], "Ni from the precursor alone, with no sink for its carbon": [0, 0.013, 0, 0, 0, 0, 0], "Ni from the precursor alone, if its residues can form solids, and its carbon graphite, with no barrier": [0, 0.02, 0.08, 1.8, 4.5, 33, 230], "still_changing_in_the_last_cycle": "150 °C", "C left in broken ligands by its first dose": [8.3, 8.6, 14, 18, 18, 17, 16], "at_200_°C_where_the_cycles_give_no_growth": {"left_on_each_nm2": {"CH3C(C)NCHC*": 2.0, "NH*": 1.0, "CCHNCC*": 0.86, "N*": 0.32}, "most_limiting_step": "CH3C(C)NCHC* → CH2C(C)NCHC* + H*, in the dose and purge of H2. Its barrier on the bare face is 1.39 eV. Made ten times faster both ways, it raises the growth a few cycles later from 0.13 to 0.24, the most of 47 tried that pile up no residue. Over the last 20 of 200 more cycles the mean growth is 0.24 with that haste, and 0.13 without."}}, "optB88-vdW": {"outcomes": {"50 to 200 °C": "no growth of Ni, with solid C favoured", "225 to 250 °C": "self-limited growth, with solid C favoured", "275 to 650 °C": "self-limited growth"}, "°C": [100, 150, 200, 250, 300, 350, 400], "Ni in a cycle": [0, 0, 0.096, 0.82, 1.1, 1.2, 1.2], "Ni from the precursor alone, with no sink for its carbon": [0, 0, 0, 0, 0, 0, 0], "Ni from the precursor alone, if its residues can form solids, and its carbon graphite, with no barrier": [0, 0, 0.044, 1.1, 4.4, 41, 320], "C left in broken ligands by its first dose": [9.2, 18, 18, 18, 18, 17, 17], "at_200_°C_where_the_cycles_give_no_growth": {"left_on_each_nm2": {"CH3C(C)NCHC*": 2.1, "CCHNCC*": 1.4, "CHC*": 0.26, "N*": 0.16}, "most_limiting_step": "CH3C(C)NCHC* → CH2C(C)NCHC* + H*, in the dose and purge of Ni(iPr-dad)2. Its barrier on the bare face is 1.37 eV. Made ten times faster both ways, it raises the growth a few cycles later from 0.096 to 0.18, the most of 39 tried that pile up no residue. Over the last 20 of 200 more cycles the mean growth is 0.18 with that haste, and 0.096 without."}}, "RPBE": {"outcomes": {"50 to 650 °C": "no growth of Ni"}, "°C": [100, 150, 200, 250, 300, 350, 400], "Ni in a cycle": [0, 0, 0, 0, 0, 0, 0], "Ni from the precursor alone, with no sink for its carbon": [0, 0, 0, 0, 0, 0, 0], "Ni from the precursor alone, if its residues can form solids, and its carbon graphite, with no barrier": [0, 0, 0, 0, 0, 0, 0], "C left in broken ligands by its first dose": [0, 0, 0, 0, 0, 0, 0], "at_400_°C_where_the_cycles_give_no_growth": {"left_on_each_nm2": {}}}, "rev-vdW-DF2, if every adsorbate crowds every other": {"50 to 75 °C": "no growth of Ni", "100 to 200 °C": "no growth of Ni, with solid C favoured", "225 to 250 °C": "self-limited growth, with solid C favoured", "275 to 650 °C": "self-limited growth"}}, "one_simulated_cycle": {"about": "Cycle 3 of rev-vdW-DF2's simulation at 350 °C, on each nm². Only the largest amounts are given.", "doses": [{"dose": "Ni(iPr-dad)2", "gases_given_off_less_taken_up": {"H2(g)": 15, "HCN(g)": 1.2, "Ni(iPr-dad)2(g)": -1.1, "C2H2(g)": 0.058}, "left_after_its_purge": {"CCHNCC*": 3.3, "CHCC*": 1.1, "C2*": 0.08}}, {"dose": "H2", "gases_given_off_less_taken_up": {"H2(g)": -17, "C2H4(g)": 4.5, "CH4(g)": 4.0, "HCN(g)": 3.4, "CH3CHCH2(g)": 0.21}, "left_after_its_purge": {}}]}, "simulated_window_up_to_400_°C": {"rev-vdW-DF2": "275 to 400 °C", "r²SCAN+rVV10": "275 to 400 °C", "optB88-vdW": "275 to 400 °C", "RPBE": "none", "agreement": "The functionals disagree on whether there is one.", "rev-vdW-DF2, if every adsorbate crowds every other": "275 to 400 °C", "what the precursor's own deposition leaves of each window if its carbon can also become graphite with no barrier": {"rev-vdW-DF2": "none", "r²SCAN+rVV10": "none", "optB88-vdW": "none"}, "caveat": "Within rev-vdW-DF2's window, a long dose of the precursor by itself favours solid C. It might go on decomposing on that solid, which the model can't show, so a real window may end far lower.", "solids_within_a_cycle": "At 350 °C rev-vdW-DF2 favours solid C after Ni(iPr-dad)2, by 1.00 eV an atom. The model keeps such atoms on top, for another dose to remove, so a real film may be less pure, or that solid.", "self-limited growth, without the window's other conditions": {"rev-vdW-DF2": "200 to 400 °C", "r²SCAN+rVV10": "225 to 400 °C", "optB88-vdW": "225 to 400 °C", "RPBE": "none"}}}